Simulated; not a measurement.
{"material": "amorphous SiO₂/largely crystalline HfO₂ with an oxide layer of Li, at 3.6×10¹⁴ cations/cm²", "family": "thinner and thicker dipole layers between amorphous silica and largely crystalline hafnia", "design": {"dopant": "Li", "codopant": null, "share": 50, "cations": 4}, "added_cations_1e14_per_cm2": {"Li": 3.63}, "method": "Learned potentials made this structure. NEP89 quenched the two films, and PET-MAD relaxed them, and then, with every mass set to 25 u, melted the middle of the stack at 5000 K, held it at 3200 K for 4.5 ps, cooled it to 1400 K in 9 ps and then to 100 K, and relaxed it. r²SCAN at 500 eV (PAW, Γ point, dipole correction) then relaxed it for up to 12 steps, towards 0.12 eV/Å. Atoms tagged 0 stayed where the potentials put them, and those tagged 2 moved as one body. The undoped stacks' and crystalline oxides' values were calculated beforehand in the DFT code, with the same PAW files. A threshold shift is the vacuum step of a blank, which is the same stack with a layer of HfO₂, less this stack's. The blank's layer has as many cations as this one. What HSE06 adds to the blank is taken from a blank with eight. No cell was tested for whether bonds still join the silica to the hafnia.", "check_against_measurements": "At this dose the method failed its check. With La, Al and Y, mean shifts from the blank were 0.165 V off, where predicting no shift gives 0.166, though the three came out in the measured order. From the stack with no layer, which wasn't the check's zero, they were 0.05 V off. The measured values were interpolated or scaled from other doses, and the other elements and quantities are unchecked at this one. No measured shift was compared for Li.", "limits": "There is no silicon channel, gate metal or fixed charge, and the layer was put at the interface by hand. The potentials have no explicit long-range electrostatics. PET-MAD's energies favour large dipoles more than r²SCAN's do, so it probably exaggerates differences between layers. The slab's free faces can set its gap. The melt's height is fixed by an assumed volume for each oxide, which the added thickness mostly repeats.", "note": "This is one small glass. Its step scatters from glass to glass by 0.6 to 1.2 V, depending on the layer, so only the mean of many is a prediction. A state's shares are as the DFT code divides it among the atoms, and another division would give other shares.", "zero_of_the_shifts": "The blank only adds HfO₂ to HfO₂, which should shift nothing, yet its vacuum step lies 0.21 ± 0.05 V from that of the stack with no layer, for an unknown cause. So the zero of these shifts is unsure by about that much, and those from the blank were mostly more negative than the measured ones.", "threshold_shift_of_all_cells_V": {"mean": -0.721, "standard_error": 0.085, "cells": 127, "mean_from_the_stack_with_no_layer": -0.509}, "r2SCAN": {"vacuum_step_hafnia_less_silica_eV": 0.064, "slab_gap_eV": 4.026, "highest_filled_state_shares": {"O": 0.95, "Si": 0.0, "Hf": 0.05, "Li": 0.0}, "lowest_empty_state_shares": {"O": 0.59, "Si": 0.11, "Hf": 0.26, "Li": 0.04}, "threshold_shift_V": -1.475, "largest_force_left_eV_per_angstrom": 0.198, "dopants": {"Li": {"effective_coordination_number": 3.03, "oxygen_bond_angstrom": 1.98, "share_of_its_oxygens_on_Si": 0.58, "share_of_its_oxygens_on_Hf": 0.75}}, "Si_O_Si_bridges": 40, "oxygens_on_one_Si": 16, "O_O_bonds": 0}, "structure_from_the_learned_potentials": {"cell_angstrom": [10.5, 10.5, 27.0], "elements": "O Si O Si O O Si Si O Si O Si O O O O Si O O O O Si Si O O O Si O O O O O Si O O O O Si O O O O Si O O Si Si Si O O O Si O O Si O O O O O O Si Si O O O O O Si Si Si Si O Hf O O Hf O O O Hf Hf O O O Hf O Hf O Hf O O Hf O O O O Hf O O O O O Hf Hf O O Hf Hf O O Hf Hf O Hf O O Hf O O O O O O O O Hf O Hf O Hf O O O O O O Hf O O O Hf Hf Hf Li Li Li O O Li", "tags": "001110000111110001010111100110010101011101101011111100110110000000000011112222222112121111212222121111112121222222222121111222211122121211112111111111", "positions_angstrom": [[10.264, 2.8, 5.413], [2.263, 7.018, 6.958], [10.203, 4.84, 13.488], [9.344, 5.824, 14.498], [3.232, 6.963, 11.412], [3.798, 2.827, 8.203], [10.419, 5.594, 7.453], [8.931, 3.667, 5.922], [3.517, 6.931, 5.955], [3.187, 7.82, 12.86], [4.525, 0.934, 10.085], [4.481, 2.502, 9.668], [7.663, 4.407, 11.415], [3.944, 8.91, 9.771], [2.628, 7.058, 8.538], [5.298, 7.05, 7.779], [6.586, 6.3, 8.371], [8.418, 10.037, 12.908], [7.691, 7.498, 8.436], [8.806, 6.663, 10.618], [1.378, 5.684, 6.775], [1.676, 10.448, 12.401], [6.915, 8.419, 16.296], [8.798, 2.552, 9.828], [0.722, 0.096, 11.019], [4.754, 1.205, 6.261], [3.985, 2.627, 6.598], [6.269, 9.454, 10.804], [0.62, 7.582, 16.988], [5.816, 10.239, 8.232], [1.142, 0.468, 6.044], [2.845, 9.343, 12.368], [9.658, 3.0, 8.484], [2.079, 7.422, 13.981], [2.437, 2.69, 6.05], [4.417, 2.935, 13.302], [10.167, 6.987, 8.23], [7.398, 5.985, 11.133], [6.038, 3.06, 9.687], [6.198, 9.83, 16.447], [7.506, 3.908, 5.136], [1.344, 8.192, 10.381], [5.178, 9.971, 9.747], [3.308, 9.922, 7.354], [2.444, 1.334, 12.55], [5.055, 7.336, 6.191], [0.534, 9.468, 9.868], [9.054, 7.545, 9.271], [6.33, 5.907, 9.904], [7.116, 1.92, 11.77], [9.466, 9.041, 9.776], [0.318, 3.33, 13.366], [1.452, 8.335, 6.45], [1.031, 9.946, 8.45], [2.873, 7.73, 10.003], [3.537, 3.154, 10.831], [5.306, 8.948, 5.968], [1.835, 3.749, 12.827], [6.843, 6.869, 12.352], [5.923, 6.235, 5.326], [10.247, 4.506, 8.636], [1.723, 9.815, 7.028], [6.281, 4.722, 5.897], [6.855, 5.044, 7.386], [4.933, 3.802, 5.969], [8.547, 2.899, 7.305], [9.44, 5.187, 6.232], [0.447, 2.175, 7.898], [0.943, 2.064, 6.329], [4.836, 10.209, 6.926], [3.099, 2.798, 12.369], [7.374, 3.015, 10.622], [0.757, 10.441, 18.231], [0.539, 3.744, 16.68], [0.702, 6.345, 21.801], [0.696, 8.787, 21.862], [9.451, 2.399, 21.44], [2.447, 6.394, 19.842], [4.197, 6.344, 21.799], [2.448, 1.147, 19.858], [2.447, 7.64, 21.431], [6.653, 9.071, 12.746], [0.575, 10.024, 13.52], [9.448, 9.119, 20.049], [9.831, 7.349, 14.274], [5.95, 2.399, 21.44], [4.677, 7.661, 13.486], [5.832, 0.979, 17.601], [4.098, 4.876, 18.067], [3.744, 3.539, 16.489], [5.945, 6.398, 19.841], [5.926, 3.066, 17.32], [0.701, 4.981, 20.324], [2.448, 3.865, 20.043], [7.699, 8.787, 21.864], [0.699, 3.543, 21.858], [7.655, 0.246, 18.251], [9.448, 7.643, 21.432], [2.062, 2.575, 17.371], [0.568, 5.115, 18.189], [7.059, 8.202, 14.645], [5.172, 4.84, 15.498], [4.25, 10.421, 18.276], [9.488, 0.651, 17.683], [4.198, 10.233, 20.34], [2.199, 4.499, 15.654], [9.451, 6.395, 19.845], [6.104, 1.809, 13.482], [7.7, 10.235, 20.342], [5.95, 3.869, 20.045], [7.7, 1.101, 21.817], [2.449, 2.396, 21.44], [0.698, 10.233, 20.341], [9.452, 3.865, 20.041], [7.702, 4.981, 20.322], [0.702, 1.1, 21.817], [4.197, 8.785, 21.86], [0.835, 8.639, 15.34], [4.2, 1.099, 21.816], [9.598, 2.474, 17.201], [4.156, 1.561, 16.307], [5.981, 7.017, 16.467], [2.217, 9.845, 15.973], [5.95, 9.123, 20.053], [7.702, 3.544, 21.855], [5.949, 1.151, 19.858], [5.948, 7.641, 21.431], [7.772, 5.479, 14.41], [9.518, 6.551, 17.732], [8.263, 8.036, 17.111], [4.198, 4.981, 20.323], [2.448, 9.12, 20.049], [7.865, 5.274, 18.163], [9.45, 1.146, 19.859], [9.757, 5.342, 16.01], [7.697, 6.346, 21.795], [0.249, 2.594, 14.823], [2.569, 0.593, 17.456], [7.653, 1.732, 14.684], [9.808, 10.252, 15.8], [4.198, 3.542, 21.856], [9.378, 0.897, 14.194], [6.016, 6.381, 14.451], [6.02, 5.093, 17.485], [9.283, 1.091, 11.24], [2.079, 6.41, 17.974], [1.859, 5.508, 14.119], [5.519, 0.014, 13.393], [9.995, 2.19, 12.562], [9.727, 8.587, 12.861]]}, "structure_after_r2SCAN": {"cell_angstrom": [10.5, 10.5, 27.0], "elements": "O Si O Si O O Si Si O Si O Si O O O O Si O O O O Si Si O O O Si O O O O O Si O O O O Si O O O O Si O O Si Si Si O O O Si O O Si O O O O O O Si Si O O O O O Si Si Si Si O Hf O O Hf O O O Hf Hf O O O Hf O Hf O Hf O O Hf O O O O Hf O O O O O Hf Hf O O Hf Hf O O Hf Hf O Hf O O Hf O O O O O O O O Hf O Hf O Hf O O O O O O Hf O O O Hf Hf Hf Li Li Li O O Li", "tags": "001110000111110001010111100110010101011101101011111100110110000000000011112222222112121111212222121111112121222222222121111222211122121211112111111111", "positions_angstrom": [[10.264, 2.8, 5.413], [2.263, 7.018, 6.958], [10.381, 4.965, 13.232], [9.684, 5.945, 14.35], [3.378, 6.988, 11.38], [3.798, 2.827, 8.203], [10.419, 5.594, 7.453], [8.931, 3.667, 5.922], [3.517, 6.931, 5.955], [3.451, 7.928, 12.776], [4.499, 0.93, 10.055], [4.564, 2.499, 9.638], [7.736, 4.39, 11.388], [3.997, 8.9, 9.712], [2.628, 7.058, 8.538], [5.298, 7.05, 7.779], [6.586, 6.3, 8.371], [8.64, 10.151, 12.76], [7.691, 7.498, 8.436], [8.892, 6.591, 10.538], [1.378, 5.684, 6.775], [1.872, 10.517, 12.291], [7.334, 8.434, 16.133], [8.819, 2.507, 9.834], [0.864, 0.134, 10.95], [4.754, 1.205, 6.261], [3.985, 2.627, 6.598], [6.334, 9.498, 10.748], [1.07, 7.701, 16.842], [5.816, 10.239, 8.232], [1.142, 0.468, 6.044], [3.059, 9.425, 12.239], [9.658, 3.0, 8.484], [2.383, 7.514, 13.913], [2.437, 2.69, 6.05], [4.507, 3.063, 13.286], [10.167, 6.987, 8.23], [7.492, 5.945, 11.078], [6.137, 2.968, 9.67], [6.624, 9.834, 16.323], [7.506, 3.908, 5.136], [1.411, 8.189, 10.398], [5.197, 9.989, 9.74], [3.308, 9.922, 7.354], [2.603, 1.417, 12.454], [5.055, 7.336, 6.191], [0.589, 9.455, 9.878], [9.067, 7.553, 9.257], [6.363, 5.89, 9.899], [7.1, 1.983, 11.964], [9.517, 9.026, 9.802], [0.459, 3.442, 13.169], [1.452, 8.335, 6.45], [1.031, 9.946, 8.45], [2.934, 7.731, 9.991], [3.688, 3.246, 10.773], [5.306, 8.948, 5.968], [1.975, 3.849, 12.645], [7.027, 6.897, 12.274], [5.923, 6.235, 5.326], [10.247, 4.506, 8.636], [1.723, 9.815, 7.028], [6.281, 4.722, 5.897], [6.855, 5.044, 7.386], [4.933, 3.802, 5.969], [8.547, 2.899, 7.305], [9.44, 5.187, 6.232], [0.447, 2.175, 7.898], [0.943, 2.064, 6.329], [4.836, 10.209, 6.926], [3.252, 2.889, 12.296], [7.401, 2.94, 10.725], [1.272, 10.487, 18.01], [1.028, 3.834, 16.443], [1.223, 6.412, 21.577], [1.218, 8.854, 21.639], [9.973, 2.466, 21.216], [2.969, 6.462, 19.619], [4.719, 6.411, 21.576], [2.97, 1.214, 19.635], [2.969, 7.708, 21.208], [6.841, 9.194, 12.66], [0.795, 10.09, 13.413], [9.969, 9.186, 19.826], [10.166, 7.47, 14.149], [6.472, 2.466, 21.216], [4.959, 7.799, 13.348], [6.41, 1.076, 17.365], [4.578, 4.913, 17.808], [4.227, 3.648, 16.162], [6.467, 6.466, 19.618], [6.447, 3.127, 17.165], [1.222, 5.049, 20.1], [2.97, 3.932, 19.819], [8.221, 8.854, 21.641], [1.22, 3.611, 21.635], [8.175, 0.304, 18.027], [9.97, 7.71, 21.209], [2.615, 2.552, 16.957], [1.087, 5.18, 17.959], [7.404, 8.275, 14.472], [5.644, 4.858, 15.275], [4.747, 10.652, 18.006], [9.998, 0.769, 17.521], [4.72, 10.301, 20.117], [2.666, 4.615, 15.408], [9.973, 6.462, 19.622], [6.051, 1.796, 13.871], [8.221, 10.302, 20.119], [6.472, 3.937, 19.822], [8.222, 1.169, 21.594], [2.971, 2.464, 21.217], [1.22, 10.301, 20.117], [9.974, 3.932, 19.817], [8.224, 5.048, 20.098], [1.224, 1.167, 21.593], [4.718, 8.852, 21.637], [1.172, 8.765, 15.196], [4.722, 1.166, 21.592], [10.139, 2.594, 17.102], [4.942, 1.714, 15.7], [6.376, 7.062, 16.317], [2.649, 9.962, 15.688], [6.471, 9.19, 19.829], [8.224, 3.611, 21.631], [6.471, 1.218, 19.635], [6.47, 7.708, 21.208], [8.114, 5.623, 14.381], [10.002, 6.606, 17.536], [8.713, 8.039, 16.882], [4.72, 5.048, 20.1], [2.969, 9.187, 19.826], [8.372, 5.323, 17.953], [9.971, 1.213, 19.636], [10.255, 5.416, 15.795], [8.218, 6.414, 21.572], [0.471, 2.754, 14.645], [3.005, 0.618, 17.221], [7.848, 1.667, 14.791], [10.165, 10.378, 15.651], [4.72, 3.609, 21.633], [9.543, 0.997, 14.074], [6.342, 6.472, 14.281], [6.523, 5.128, 17.293], [9.385, 1.066, 11.199], [2.604, 6.478, 17.742], [2.161, 5.582, 13.869], [5.66, 0.014, 13.388], [10.109, 2.279, 12.432], [9.929, 8.719, 12.814]]}, "run_times": ["melt and quench of 2 cells with the learned potential PET-MAD, 64 runs (150 atoms): 2,123 to 4,184 s each on 4 vCPUs (AMD EPYC, Intel Xeon).", "r²SCAN relaxation, 127 runs (150 atoms): 63 to 584 s each on 16 vCPUs (AMD EPYC, Intel Xeon).", "HSE06 single point, 4 runs (150 atoms): 293 to 664 s each on 16 vCPUs (AMD EPYC)."]}